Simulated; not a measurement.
{"formula": "NaLiCd2F6", "space_group": "R3", "property": "spin–orbit splittings at the band edges", "method": {"name": "r²SCAN with spin–orbit coupling", "program": "dft", "known_error": "In our tests on 11 semiconductors with no atom heavier than tellurium, r²SCAN's split-off energies were typically 5% under the measured ones (in Carrier and Wei, arXiv:cond-mat/0403409), while its gaps are usually too narrow, and its spin splittings have had only one test against measurement (Sakano et al., arXiv:1205.3005)."}, "notes": ["The bands, and so the gap, were made self-consistent with spin–orbit coupling, with no atom moved.", "The remaining notes are on the crystal's structure and ground state.", "The gap of a halide in r²SCAN is typically 25 to 35% too narrow, by our tests."], "values": {"r²SCAN_gap_without_the_coupling_eV": 4.37, "r²SCAN_gap_with_the_coupling_eV": 4.35, "valence_top_at": "Γ", "conduction_bottom_at": "Γ", "valence_spin_splitting_meV": 0, "valence_spin_splitting_coefficient_α_eV_Å": "under 0.05", "conduction_spin_splitting_meV": 0, "conduction_spin_splitting_coefficient_α_eV_Å": "under 0.05"}, "structure": {"cell": {"a": 5.544, "c": 14.63}, "sites": [["Na", "3a", 0, 0, 0], ["Li", "3a", 0, 0, 0.4947], ["Cd", "3a", 0, 0, 0.2852], ["Cd", "3a", 0, 0, 0.7891], ["F", "9b", -0.004, 0.7122, 0.3974], ["F", "9b", 0.0354, 0.3409, 0.5584]], "relaxed_in": "r²SCAN", "starting_structure": "a calculated one from the Alexandria database"}, "ground_state": {"method": "r²SCAN", "program": "dft", "energy_above_hull_meV_per_atom": 45, "magnetic_order": "none"}, "notes_on_the_results": {"notes": ["Without the coupling, neither edge is a threefold level that lies clear of the other bands, so no split-off energy is given.", "Spins at the valence edge: the band's two branches lie within 1 meV of each other. Near Γ they have no splitting that is linear in k, or one with a coefficient under 0.05 eV Å. The fit gives about 0.038, which is too small to be resolved here.", "Spins at the conduction edge: the band's two branches lie within 1 meV of each other. Near Γ they have no splitting that is linear in k, or one with a coefficient under 0.05 eV Å. The fit gives about 0.007, which is too small to be resolved here."]}, "run_times": {"this_property": ["r²SCAN+SOC single point with band energies (10 atoms, 4×4×4 k-mesh, with a search for the band edges over many further k-points): 9 s on 16 vCPUs (Intel Xeon)."]}}